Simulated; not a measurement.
{"formula": "LaNiPdSbAs", "space_group": "P4/nmm", "property": "electric field gradients and quadrupole couplings", "method": {"name": "r²SCAN", "program": "our DFT code", "known_error": "In our tests on 74 crystals, 83 quadrupole couplings of various elements lay typically 10% from the measured ones, and within 25% four times in five, though small ones can be far off."}, "notes": ["The gradients are for atoms at rest. Vzz is the tensor's principal value of largest size. A coupling is the size of eQVzz/h, for the isotope's tabulated quadrupole moment Q (Stone, IAEA, INDC(NDS)-0833, 2021).", "Spin–orbit coupling is left out, which can move the gradients at and beside Sb. In our tests it moved some heavy elements' by next to nothing, and Bi's in Bi₂Se₃ by over half.", "The gradient at Ni is less sure than the known error says. In our repeats of gradients over 0.3 × 10²¹ V/m² that passed our other checks, our DFT code's and VASP's sizes differed by over a quarter at 17 of 48 sites of Ni and 12 of 44 of Ir, against 4% of all others."], "caution": "Some of these results are doubtful; see the notes after them.", "values": {"sites": {"La": {"Vzz_1e21_V_per_m2": -3.29, "asymmetry": 0.0, "isotope": "139La", "quadrupole_coupling_size_MHz": 16.4, "highest_NQR_line_MHz": 3.51}, "Ni": {"Vzz_1e21_V_per_m2": -0.52, "asymmetry": 0.0, "isotope": "61Ni", "quadrupole_coupling_size_MHz": 2.03, "highest_NQR_line_MHz": 1.02}, "Pd": {"Vzz_1e21_V_per_m2": null}, "Sb": {"Vzz_1e21_V_per_m2": 3.0, "asymmetry": 0.0, "isotope": "121Sb", "quadrupole_coupling_size_MHz": 39.4, "highest_NQR_line_MHz": 11.8}, "As": {"Vzz_1e21_V_per_m2": -8.86, "asymmetry": 0.0, "Vzz_axis": "along c", "isotope": "75As", "quadrupole_coupling_size_MHz": 66.6, "highest_NQR_line_MHz": 33.3}}}, "structure": {"origin_choice": 2, "cell": {"a": 4.476, "c": 9.907}, "sites": [["La", "2c", 0.25, 0.25, 0.2689], ["Ni", "2c", 0.25, 0.25, 0.5945], ["Pd", "2a", 0.75, 0.25, 0], ["Sb", "2c", 0.25, 0.25, 0.8514], ["As", "2b", 0.75, 0.25, 0.5]], "relaxed_in": "r²SCAN", "starting_structure": "a calculated one from the Open Quantum Materials Database"}, "ground_state": {"method": "r²SCAN", "program": "our DFT code", "energy_above_hull_meV_per_atom": 0, "magnetic_order": "none"}, "notes_on_the_results": {"notes": ["In 10²¹ V/m², Vzz comes out as +0.5 (asymmetry 0.00) at Pd. That isn't given as a value, since it's what is left of large parts that cancel, on which our codes have disagreed.", "By Löwdin's projections, As's p orbital along the axis of Vzz holds 1.33 electrons, and the two across it 1.18 each on average. These counts move charge from anions to cations, so they compare only between sites with like neighbours, and to about 0.03 electron. In our tests an imbalance of under 0.2 electron followed the gradient poorly.", "At La, Ni and Sb, a coarser mesh of k-points may change the gradient by up to a quarter, or by 0.04 × 10²¹ V/m² where it is small."]}, "run_times": {"this_property": ["Our DFT code, r²SCAN single point with electric field gradients, 2 runs (10 atoms): 16 s (968 k-points) and 27 s (1,944 k-points) on 16 vCPUs (AMD EPYC).", "Our DFT code, r²SCAN single point (10 atoms, 432 k-points): 34 s on 4 vCPUs (AMD EPYC).", "Together these used 14 vCPU-minutes."]}}